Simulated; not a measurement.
{"step": "Si• + HCl → Si–Cl + H", "site": "a dangling bond on Si, backed by three O", "place": "3.1 Å into the amorphous SiO₂ from interface 1, Si(001) under SiO₂", "stack": "SiO₂ on Si(001)", "series": ["a molecule that passivates one dangling bond and frees an H atom (at H139, a dangling bond on Si, backed by three O) in a stack of SiO₂ on Si(001), by the molecule", "the step X• + HCl → X–Cl + H (X is the site's own atom), at the dangling bonds in a stack of SiO₂ on Si(001)"], "model": "The clean cell has 258 atoms and is 12.2 × 12.2 Å in the plane. It repeats 18 Å of Si and 12 Å of amorphous SiO₂, with no vacuum. In the plane the Si has r²SCAN's lattice constant (a = 5.444 Å). The film is one small, fully bonded network of about 2.3 g/cm³, which stands in for the glass. The channel's atoms with one, two and three bonds to O number 2, 6 and 2 at interface 1, and 4, 5 and 2 at interface 2. The cell is one of 48 networks that were annealed by switching bonds under a model of springs, with six H atoms on chosen sorts of site. The learned potential PET-MAD relaxed the lowest, and r²SCAN chose among eight for a low energy, a clean gap, a small field in the channel and a usual density. The cell was aged until 47 anneals and pushes with PET-MAD proposed nothing that r²SCAN put 0.01 eV lower. r²SCAN then relaxed its atoms and its period. A real interface has many local structures, and this is only one.", "method": "Plane-wave PAW DFT in our DFT code, with waves that fade out about a cutoff of 510 eV and end at 561, the one k-point (¼, ¼, ¼) and 0.01 eV of Gaussian smearing. A model of springs sketched routes for this step, with its possible partners and the sides from which they meet. A learned potential followed those, and proposed 3 routes. The meta-GGA r²SCAN took a single point at each one's top, and relaxed the ends of each, with all atoms free in a fixed lattice. It ran a climbing-image nudged elastic band of five inner images on 2 of them, and the one with about the lowest top is given, with a preference for the named bonds and for low ends. The screened hybrid HSE06 then relaxed that route's ends and band again. The values in the double range-separated hybrid HISS and the long-range corrected hybrid LC-ωPBE are single points on HSE06's structures. The values in r²SCAN+rVV10 and the GGA RPBE are single points on r²SCAN's structures. The periodic images of each stage's fitted dipole are removed by this study's own model of layered dielectrics. Every functional's start, top and end were solved with a search for lower electronic states. This is one step at one site of one model, and another mechanism can be lower. The energies have no vibrations, tunnelling or temperature.", "known_errors": "Against 10 measured activation energies of H₂'s reaction with dangling bonds and of the H's loss, with zero-point terms, HSE06 was 0.35 eV off on average (16% of their size). That missed our marks, but beat predicting no change between like cases. The others' mean misses were: HISS 0.36 eV (17%), r²SCAN 0.39 eV (18%). At the Si and Ge of a channel, its barriers counted from H₂ in the gas were on average 0.33 eV too low (21%), and its energies to free an H atom 0.48 eV too high (18%). Some of the measured barriers count from H₂ dissolved in the oxide, which could move that first error by 0.1 eV (6%) either way. Those are all in Si, SiGe, SiC or SiO₂, and no other material's, passivant's or step's energy was checked. In 162 cases drawn at random, a wider search from another seed found a top over 0.1 eV lower in r²SCAN for 11, by up to 1.05 eV (65% of its barrier). In 124 cases, VASP's r²SCAN barrier on the same structures differed by 0.01 eV on average (0.9%). A site alone was relaxed once from the clean stack's structure, with no search for lower forms. ", "conventions": "The reaction energy is the end's less the start's. Each is this route's own local minimum, with the reactants or the products side by side, and their lowest form can lie well under it. Atoms keep their numbers in the clean stack, but for added ones and the site's own H, which follow those, and z runs across the layers. Each near atom is given in one periodic image, so a bond may cross the cell's edge. An IAO charge is an atom's charge in our DFT code's intrinsic atomic orbitals.", "bonds_in_HSE06": {"broken": ["Cl259–H260"], "formed": ["Si138–Cl259"]}, "barrier_eV": {"HSE06": 0.48, "HISS": 0.59, "LC-ωPBE": 0.72, "r²SCAN": 0.45, "r²SCAN+rVV10": 0.46, "RPBE": 0.39}, "reverse_barrier_eV": {"HSE06": 0.81, "HISS": 1.01, "LC-ωPBE": 1.09, "r²SCAN": 0.75, "r²SCAN+rVV10": 0.75, "RPBE": 0.5}, "reaction_energy_eV": {"HSE06": -0.33, "HISS": -0.41, "LC-ωPBE": -0.37, "r²SCAN": -0.3, "r²SCAN+rVV10": -0.29, "RPBE": -0.11}, "eV over the neutral dangling bond alone and HCl in the gas": {"start": {"HSE06": -0.05, "HISS": -0.08, "LC-ωPBE": -0.03, "r²SCAN": -0.26, "r²SCAN+rVV10": -0.52, "RPBE": 0.21}, "top": {"HSE06": 0.43, "HISS": 0.51, "LC-ωPBE": 0.69, "r²SCAN": 0.19, "r²SCAN+rVV10": -0.06, "RPBE": 0.6}, "end": {"HSE06": -0.38, "HISS": -0.5, "LC-ωPBE": -0.4, "r²SCAN": -0.55, "r²SCAN+rVV10": -0.81, "RPBE": 0.1}}, "eV over the neutral passivated site alone and a free H atom": {"start": {"HSE06": 0.39, "HISS": 0.46, "LC-ωPBE": 0.44, "r²SCAN": 0.24, "r²SCAN+rVV10": 0.17, "RPBE": 0.28}, "top": {"HSE06": 0.87, "HISS": 1.06, "LC-ωPBE": 1.16, "r²SCAN": 0.69, "r²SCAN+rVV10": 0.63, "RPBE": 0.67}, "end": {"HSE06": 0.06, "HISS": 0.05, "LC-ωPBE": 0.07, "r²SCAN": -0.05, "r²SCAN+rVV10": -0.13, "RPBE": 0.17}}, "reaction_energy_between_the_separated_parts_eV": {"HSE06": -0.44, "HISS": -0.54, "LC-ωPBE": -0.47, "r²SCAN": -0.5, "r²SCAN+rVV10": -0.68, "RPBE": -0.07}, "agreement_of_the_functionals": {"spread_of_the_barrier": "0.33 eV, or 69% of HSE06's barrier", "all_give_the_reaction_energy_one_sign": true}, "paths": {"HSE06": {"distance_along_it_angstrom": [0.0, 0.67, 1.31, 1.9, 2.52, 3.24, 3.84], "uncorrected_energy_eV": [0.0, 0.05, 0.1, 0.2, 0.48, -0.28, -0.33], "lengths_angstrom": {"Si138–Cl259": [3.75, 3.49, 3.29, 2.93, 2.38, 2.03, 2.03], "Cl259–H260": [1.3, 1.29, 1.29, 1.29, 1.46, 2.45, 2.9]}}, "r²SCAN": {"distance_along_it_angstrom": [0.0, 0.62, 1.28, 1.81, 2.46, 3.1, 3.81], "uncorrected_energy_eV": [0.0, 0.05, 0.1, 0.19, 0.45, -0.23, -0.3], "lengths_angstrom": {"Si138–Cl259": [3.75, 3.51, 3.29, 2.98, 2.41, 2.03, 2.04], "Cl259–H260": [1.3, 1.29, 1.29, 1.3, 1.47, 2.34, 2.93]}}}, "hydrogen's_vibrations_in_r²SCAN": {"moving_atoms_with_all_others_held": ["H260"], "harmonic_modes_per_cm": {"start": [402, 507, 2616], "top": [331, 390, 1169], "end": [159, 231, 299]}, "note": "The top's unstable mode needs atoms that are held here, so it isn't among these, and the top's zero-point term keeps a mode too many.", "zero_point_energy_to_add_eV": {"barrier": {"H": -0.101, "D": -0.072}, "reverse_barrier": {"H": 0.074, "D": 0.053}, "reaction_energy": {"H": -0.176, "D": -0.124}}}, "rates": {"about": "Estimates as (kT/h) exp(−barrier/kT), with any zero-point term above, and with no entropy or tunnelling. They are for atoms that already lie as at that end, so the supply of a reactant isn't in them. A barrier under 0.15 eV has none, nor has a path with no top between its ends, or an end that is held or that lies over a dip. The isotope ratio is from the harmonic partition functions of the modes above. An error of 0.1 eV is a factor of 18 at 125 °C, and of 6 at 400 °C.", "forward at 125 °C": {"log10_per_second": {"HSE06": 8.1, "HISS": 6.7, "LC-ωPBE": 5.1, "r²SCAN": 8.5, "r²SCAN+rVV10": 8.4, "RPBE": 9.3}, "spread_in_decades": 4.2, "rate_over_that_with_D_for_every_moving_H": 2.2}, "forward at 400 °C": {"log10_per_second": {"HSE06": 10.3, "HISS": 9.5, "LC-ωPBE": 8.5, "r²SCAN": 10.5, "r²SCAN+rVV10": 10.5, "RPBE": 11.0}, "spread_in_decades": 2.5, "rate_over_that_with_D_for_every_moving_H": 1.5}, "reverse at 125 °C": {"log10_per_second": {"HSE06": 1.7, "HISS": -0.8, "LC-ωPBE": -1.8, "r²SCAN": 2.5, "r²SCAN+rVV10": 2.5, "RPBE": 5.7}, "spread_in_decades": 7.5, "rate_over_that_with_D_for_every_moving_H": 0.7}, "reverse at 400 °C": {"log10_per_second": {"HSE06": 6.5, "HISS": 5.0, "LC-ωPBE": 4.4, "r²SCAN": 7.0, "r²SCAN+rVV10": 7.0, "RPBE": 8.8}, "spread_in_decades": 4.4, "rate_over_that_with_D_for_every_moving_H": 0.9}}, "electrons_in_HSE06": {"gap of Si, eV": 1.13, "start": {"iao_charges": {"Cl259": -0.23, "H260": 0.24, "Si138": 1.38}, "hirshfeld_spins": {"Si138": 0.68}, "localised orbitals over the valence edge of Si": [{"eV": -0.88, "spin": "up", "filling": 1.0, "largest_shares": {"Si138": 0.48, "O176": 0.08}}]}, "top": {"iao_charges": {"Cl259": -0.17, "H260": 0.06, "Si138": 1.51}, "hirshfeld_spins": {"Si138": 0.32, "H260": 0.29, "Cl259": 0.2}, "localised orbitals over the valence edge of Si": [{"eV": -0.2, "spin": "up", "filling": 1.0, "largest_shares": {"H260": 0.25, "Si138": 0.24, "Cl259": 0.14, "O176": 0.04}}]}, "end": {"iao_charges": {"Cl259": -0.27, "H260": 0.0, "Si138": 1.67}, "hirshfeld_spins": {"H260": 0.84}, "localised orbitals over the valence edge of Si": [{"eV": -2.77, "spin": "up", "filling": 1.0, "largest_shares": {"H260": 0.32}}]}}, "ends_in_HSE06": {"start": [{"atom": "Cl259", "bonds_angstrom": {"H260": 1.297}}, {"atom": "H260", "bonds_angstrom": {"Cl259": 1.297}}, {"atom": "Si138", "bonds_angstrom": {"O241": 1.617, "O177": 1.625, "O176": 1.646}, "bond_angles_degrees": [107.9, 108.5, 111.6]}], "end": [{"atom": "Cl259", "bonds_angstrom": {"Si138": 2.033}}, {"atom": "H260", "bonds_angstrom": {}}, {"atom": "Si138", "bonds_angstrom": {"O241": 1.598, "O177": 1.605, "O176": 1.623, "Cl259": 2.033}, "bond_angles_degrees": [106.7, 107.4, 109.8, 110.0, 110.1, 112.8]}]}, "near_atoms_in_HSE06_angstrom": {"start": {"H260": [-0.29, -1.02, -1.02], "Cl259": [0.15, -0.07, -0.25], "H141": [1.83, -1.53, 0.98], "O213": [-1.44, 2.72, 0.6], "O243": [-0.72, -2.8, 1.54], "O197": [-0.64, -2.48, -2.17], "O199": [-3.31, 0.8, 0.6], "O140": [1.92, -2.4, 1.4], "O181": [-1.28, -0.42, -3.34], "O230": [-2.8, -1.34, 1.93], "Si165": [0.71, -3.44, 1.17], "O256": [1.43, 2.6, -2.37], "Si138": [3.64, 1.06, 0.51], "H133": [-1.96, 1.94, -2.65], "O225": [0.6, -3.94, -0.36], "Si159": [-3.89, -0.66, 0.98], "Si130": [-0.75, -1.91, -3.71], "Si158": [-0.29, -3.99, -1.68], "O177": [3.51, 2.2, 1.65], "O241": [4.39, -0.22, 1.18], "O176": [4.5, 1.67, -0.75], "O207": [3.36, 4.01, -1.31], "Si148": [4.77, 3.18, -1.35], "Si167": [5.4, -1.11, 2.06], "Si157": [4.5, 2.97, 2.67], "O208": [6.02, 2.9, 2.09]}, "top, those over 0.1 Å from the start": {"H260": [0.0, 0.0, 0.0], "Cl259": [1.41, 0.37, 0.11], "H141": [1.98, -1.62, 1.07], "O243": [-0.67, -2.7, 1.51], "O140": [1.99, -2.5, 1.45]}, "end, those over 0.1 Å from the start": {"H260": [-0.96, -0.27, -0.49], "Cl259": [1.78, 0.46, 0.08], "H141": [2.01, -1.61, 1.03], "O243": [-0.67, -2.71, 1.51], "O140": [1.99, -2.48, 1.44]}}, "other_routes_in_r²SCAN": ["Its top lies 0.26 eV under the given one's, and in it Cl259–H260 doesn't change as named."], "in_a_second_code_eV": {"about": "r²SCAN single points on the same structures, over the start and uncorrected.", "VASP 6.6.1": {"top": 0.46, "end": -0.29}, "our DFT code": {"top": 0.45, "end": -0.3}}, "run_times": ["r²SCAN relaxation in our DFT code (258 atoms): 66 s on 16 vCPUs (AMD EPYC).", "r²SCAN single point with a search for lower states in our DFT code, 6 runs (257 to 259 atoms): 119 to 1,013 s each on 16 vCPUs (AMD EPYC, Intel Xeon).", "searches for saddles and their ends with a learned potential, and not DFT (259 atoms): 74 s on one shared H100.", "r²SCAN single point in our DFT code, 3 runs (259 atoms): 62 to 179 s each on 16 vCPUs (AMD EPYC, Intel Xeon).", "r²SCAN relaxation of a reaction's end in our DFT code, 8 runs (257 to 259 atoms): 90 to 1,052 s each on 16 vCPUs (AMD EPYC, Intel Xeon).", "r²SCAN elastic band in our DFT code, 2 runs (259 atoms): 2,115 to 3,142 s each on 32 vCPUs (AMD EPYC, Intel Xeon).", "HSE06 relaxation in our DFT code (258 atoms): 20 s on one H100.", "HSE06 single point with a search for lower states in our DFT code, 2 runs (257 to 258 atoms): 34 to 36 s each on one H200.", "HSE06 relaxation of a reaction's end in our DFT code, 3 runs (258 to 259 atoms): 856 to 1,476 s each on 16 vCPUs (Intel Xeon).", "HSE06 elastic band in our DFT code (259 atoms): 4,206 s on 32 vCPUs (AMD EPYC).", "HSE06 single point with a search for lower states in our DFT code, 3 runs (259 atoms): 38 to 39 s each on one H100.", "HSE06 relaxation of a reaction's end in our DFT code (257 atoms): 18 s on one H200.", "HSE06 single point with a search for lower states in our DFT code (258 atoms): 574 s on 32 vCPUs (AMD EPYC).", "HISS single point with a search for lower states in our DFT code, 3 runs (259 atoms): 50 to 51 s each on one H100.", "HISS single point with a search for lower states in our DFT code, 2 runs (257 to 258 atoms): 60 to 64 s each on one H200.", "HISS single point with a search for lower states in our DFT code (258 atoms): 725 s on 32 vCPUs (Intel Xeon).", "RPBE single point with a search for lower states in our DFT code, 6 runs (257 to 259 atoms): 65 to 174 s each on 16 vCPUs (AMD EPYC, Intel Xeon).", "r²SCAN+rVV10 single point with a search for lower states in our DFT code, 6 runs (257 to 259 atoms): 100 to 339 s each on 16 vCPUs (AMD EPYC, Intel Xeon).", "LC-ωPBE single point with a search for lower states in our DFT code, 4 runs (258 to 259 atoms): 88 to 99 s each on one H100.", "LC-ωPBE single point with a search for lower states in our DFT code, 2 runs (257 to 258 atoms): 83 to 89 s each on one H200.", "r²SCAN displacements of hydrogen in our DFT code, 3 runs (259 atoms): 497 to 673 s each on 16 vCPUs (Intel Xeon)."]}